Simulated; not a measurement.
{"formula": "NaFeIn2F6", "space_group": "Fm-3m", "property": "band gap", "method": {"name": "HSE06, without phonons or spin–orbit coupling", "program": "dft", "known_error": "In our tests on 44 magnetic insulators of 3d metals, HSE06 missed the measured gap, mostly an edge of absorption, by 0.7 eV on average, and was usually too wide."}, "notes": ["Whether the gap is direct is judged in the zone of the magnetic cell, which is twice as large as the crystal's primitive cell and folds its bands.", "Excitations within a partly filled d shell can absorb light far below this gap.", "HSE06 with spin–orbit coupling isn't set up here for magnets.", "Spin–orbit coupling, which is left out, may change this gap.", "The remaining notes are on the crystal's structure and ground state.", "r²SCAN+U can choose the wrong magnetic order, or give one to a crystal that really has none."], "values": {"band_gap_eV": 2.95, "gap_type": "direct", "least_direct_gap_eV": 2.95, "band_gap_with_spin_orbit_eV": null, "sizes_of_the_largest_moments_within_atomic_spheres_μB": {"Fe": 4.12}}, "structure": {"cell": {"a": 8.451}, "sites": [["Na", "4a", 0, 0, 0], ["Fe", "4b", 0.5, 0.5, 0.5], ["In", "8c", 0.25, 0.25, 0.25], ["F", "24e", 0.2695, 0, 0]], "relaxed_in": "r²SCAN+U (U = 2.5 eV on Fe)", "starting_structure": "a calculated one from the Alexandria database"}, "ground_state": {"method": "r²SCAN+U", "program": "dft", "energy_above_hull_meV_per_atom": 122, "band_gap_eV": 2.17, "magnetic_order": "antiferromagnetic"}, "run_times": {"this_property": ["HSE06 single point with band energies (20 atoms, 32 k-points, bands at 1 k-point, spin-polarised): 35 s on 16 vCPUs (Intel Xeon)."]}}